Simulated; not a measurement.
{"formula": "InBF4", "space_group": "Pmn2_1", "property": "effective masses", "method": {"name": "r²SCAN without spin–orbit coupling or phonons, as the bare bands' conductivity masses, averaged over each edge's carriers at 300 K", "program": "The DFT code and BoltzTraP2 26.3.1", "known_error": "In our tests against HSE06 with spin–orbit coupling, r²SCAN's mean masses were 8% off for the electrons of 12 semiconductors and 13% off for the holes of nine, which were mostly too light."}, "notes": ["A carrier's mass is the harmonic mean over directions.", "The distance to the next band is the least at one k-point, among the states within 0.1 eV of the edge.", "Spin–orbit coupling on its heavy atoms can change the masses markedly.", "Coordinates of k are in the reciprocal axes of the conventional cell.", "The remaining notes are on the crystal's structure and ground state.", "The gap of a halide in r²SCAN is typically 25 to 35% too narrow, by our tests."], "caution": "Some of these results are doubtful; see the notes after them.", "structure": {"cell": {"a": 7.422, "b": 4.93, "c": 5.549}, "sites": [["In", "2a", 0, 0.2851, 0], ["B", "2a", 0, 0.7568, 0.5025], ["F", "2a", 0, 0.4744, 0.5361], ["F", "2a", 0, 0.8783, 0.7328], ["F", "4b", 0.1533, 0.8361, 0.3737]], "relaxed_in": "r²SCAN", "starting_structure": "a calculated one from the Alexandria database"}, "values": {"electron_mass_mₑ": 0.92, "electron_masses_by_direction_mₑ": {"along b": 0.75, "along a": 0.98, "along c": 1.1}, "electron_density_of_states_mass_mₑ": 1.6, "effective_density_of_conduction_states_at_300_K_per_cm3": 4.9e+19, "conduction_bottom_at": "near k = (0.41, 0.5, 0)", "distance_to_the_next_conduction_band_eV": 0.0, "hole_mass_mₑ": 2.5, "hole_masses_by_direction_mₑ": {"along c": 1.4, "along a": 2.3, "along b": 30}, "hole_density_of_states_mass_mₑ": 8.4, "effective_density_of_valence_states_at_300_K_per_cm3": 6.1e+20, "valence_top_at": "zone-boundary point k = (0.5, 0, 0.5)", "distance_to_the_next_valence_band_eV": 0.0}, "ground_state": {"method": "r²SCAN", "program": "dft", "energy_above_hull_meV_per_atom": 16, "magnetic_order": "none"}, "notes_on_the_results": {"notes": ["Two bands meet at the valence top, to within 5 meV.", "HSE06 puts the valence top near k = (0.5, 0.27, 0.49), so the holes' masses may differ from these.", "The remaining notes are on the crystal's structure and ground state.", "The crystal's relaxation moved far from the starting structure.", "The crystal lies 16 meV per atom above another structure of this formula, a measured one (COD 1511123) in space group Pnma."]}, "run_times": {"this_property": ["r²SCAN single point with band energies, 2 runs (12 atoms, 54 k-points): 9 s (bands at 2 k-points) and 20 s (bands at 54 k-points) on 4 vCPUs (AMD EPYC).", "r²SCAN single point with band energies, 5 runs (12 atoms, 54 k-points): from 10 s (bands at 250 k-points) to 13 s (bands at 320 k-points) on 16 vCPUs (AMD EPYC), summing to 58 s.", "BoltzTraP2, band interpolation and Boltzmann transport (12 atoms, 4 bands, 788 irreducible k-points): 25 s on 4 vCPUs (AMD EPYC).", "Together these used 19 vCPU-minutes."]}}